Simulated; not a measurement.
{"guest": "Ir", "face": "Ti₅Si₃(0001)", "about": "Ir in place of Ti, from the face inwards. That bears on whether it gathers at the face of a growing film of Ti5Si3, or is buried in it. The face was cut from the crystal with a = 7.44, c = 5.10 Å, with Si and Ti outermost. In r²SCAN+rVV10 a thinner clean slab has a lower magnetic state, which isn't used.", "method": "Plane-wave PAW DFT in VASP 6.6.1, with its usual datasets at 450 eV. rev-vdW-DF2 made the structures, from the proposals of the learned potential PET-MAD. RPBE, BEEF-vdW and r²SCAN+rVV10 are single points on those, with all lengths scaled to each one's own lattice. The face is an ideal one, in a small cell with no other defect, and energies are electronic unless they say otherwise. The slab is Ti28Si18, 12.8 Å thick with its lowest 16 atoms held, in a cell of 0.48 nm² by 26.3 Å. Its k-mesh is 3×3 for structures and 5×5 for energies, which are extrapolated from a Gaussian smearing of 0.2 eV, and have a dipole correction. The slab's runs have no spin, and each state was tested for a magnet from one start in rev-vdW-DF2. Against rev-vdW-DF2's, lengths are +1.1% in RPBE, +0.2% in BEEF-vdW, +0.0% in r²SCAN+rVV10. The guest is counted from solid Ir, and the atom that it replaces from solid Ti, which needn't be in equilibrium with this compound.", "search": "One Ti atom was replaced in each of 4 of its planes, which belong to 2 unlike sublattices. Energies are compared within each. At each site, PET-MAD relaxed 32 starts up to 1.5 Å off the site, and DFT the lowest one or two that stayed within 2.4 Å of it and left the other atoms on theirs. Any structure in which whole planes of the film had slid was set aside, even if lower, since these values are for the unfaulted film. The guest may be lower between the atoms, on top of the face, or where a neighbour has filled the site, none of which is sought here, and nor is any barrier.", "known_errors": ["Our check against measurements, mostly quoted ones, had only lone atoms in pure metals, with no halogen and only two on a lattice site. It added the interstitials' zero-point energies. For the deepest H's energy against the enthalpy of solution in the bulk, in 14 cases (H), rev-vdW-DF2 was off by a mean 0.11 eV (24% of their mean size), and by 21% in the changes between them, which met our mark. The first figure is 42% in RPBE, 52% in BEEF-vdW and 23% in r²SCAN+rVV10. For the face's state against the deepest, beside the enthalpy of segregation, in 15 cases (C, S, Si and H), rev-vdW-DF2 was off by a mean 0.29 eV (23% of their mean size), and by 56% in the changes between them, which missed our mark. The first figure is 25% in RPBE, 25% in BEEF-vdW and 30% in r²SCAN+rVV10. Those on a lattice site were off by 0.70 eV (50%) and 0.75 eV (79%), against measurements that we had marked beforehand as weak.", "In random samples, the differences between a case's states and tops moved by a mean 0.01 eV (1% of their mean size) and at most 0.10 eV, in 174 cases, with two more k-points each way in rev-vdW-DF2. Lone atoms' formation energies then moved by a mean 0.01 eV (1% of their mean size) and at most 0.14 eV, in 171 cases. The Bader charges' grid wasn't tested.", "Our DFT code, a second code with its own datasets, differed on the energies between states and tops by a mean 0.02 eV (1% of their mean size) and at most 0.14 eV, in 122 cases, and in r²SCAN+rVV10 by a mean 0.02 eV (1% of their mean size) and at most 0.15 eV, in 122 cases. It didn't repeat the formation energies.", "On lattice sites, a larger slab moved those differences in rev-vdW-DF2 by a mean 0.11 eV (13% of their mean size) and at most 0.53 eV, in 18 cases, and the formation energies by a mean 0.09 eV (5% of their mean size) and at most 0.59 eV, in 20 cases.", "Between the atoms, a larger slab moved those differences in rev-vdW-DF2 by a mean 0.08 eV (4% of their mean size) and at most 0.37 eV, in 9 cases, and the formation energies by a mean 0.05 eV (4% of their mean size) and at most 0.20 eV, in 9 cases.", "With three times the starts, on the same potential, 1 of 119 states and 1 of 15 tops were new or over 0.05 eV lower."], "sites": [{"site_under_the_outermost_atoms_Å": 0.2, "sublattice": "A", "the_guest_lies": "in the site", "formation_energy_eV": {"rev-vdW-DF2": -0.64, "RPBE": -0.65, "BEEF-vdW": -0.67, "r²SCAN+rVV10": -0.64, "range": "0.03 eV, 5% of their mean size", "signs": "agree"}, "energy_over_that_at_5.1_Å_eV": {"rev-vdW-DF2": -1.04, "RPBE": -1.05, "BEEF-vdW": -1.03, "r²SCAN+rVV10": -1.1, "range": "0.07 eV, 7% of their mean size", "signs": "agree"}, "in_rev-vdW-DF2": {"move_off_the_site_Å": 0.3, "height_over_the_clean_face's_outermost_atoms_Å": -0.46, "nearest_neighbours_Å": {"Si": [2.44, 2.47, 2.47, 2.77], "Ti": [2.79, 2.79, 3.01]}, "bader_charge_e": -1.53, "largest_move_of_a_film_atom_Å": 0.18, "it_and_its_neighbours_Å": "Ir 0.00 0.00 -0.46; Si 1.28 0.00 -2.54; Si -0.26 -2.41 0.03; Si -0.26 2.41 0.02; Si 2.74 0.00 -0.10; Ti -0.82 -1.59 -2.60; Ti -0.82 1.59 -2.60; Ti -2.61 1.48 -0.24"}}, {"site_under_the_outermost_atoms_Å": 1.1, "sublattice": "B", "the_guest_lies": "in the site", "formation_energy_eV": {"rev-vdW-DF2": -0.37, "RPBE": -0.39, "BEEF-vdW": -0.39, "r²SCAN+rVV10": -0.38, "range": "0.02 eV, 5% of their mean size", "signs": "agree"}, "energy_over_that_at_3.8_Å_eV": {"rev-vdW-DF2": -0.15, "RPBE": -0.14, "BEEF-vdW": -0.15, "r²SCAN+rVV10": -0.11, "range": "0.04 eV, 29% of their mean size", "signs": "agree"}, "in_rev-vdW-DF2": {"move_off_the_site_Å": 0.13, "height_over_the_clean_face's_outermost_atoms_Å": -1.26, "nearest_neighbours_Å": {"Si": [2.46, 2.46, 2.46, 2.64, 2.64, 2.64], "Ti": [2.57]}, "bader_charge_e": -1.48, "largest_move_of_a_film_atom_Å": 0.2, "it_and_its_neighbours_Å": "Ir 0.00 0.00 -1.26; Si 1.42 -1.68 -0.16; Si -2.17 -0.39 -0.16; Si 0.75 2.07 -0.16; Ti 0.00 0.00 -3.83; Si 2.26 -0.42 -2.55; Si -1.49 -1.75 -2.55; Si -0.77 2.17 -2.55"}}, {"site_under_the_outermost_atoms_Å": 3.8, "sublattice": "B", "the_guest_lies": "in the site", "formation_energy_eV": {"rev-vdW-DF2": -0.23, "RPBE": -0.25, "BEEF-vdW": -0.23, "r²SCAN+rVV10": -0.27, "range": "0.04 eV, 16% of their mean size", "signs": "agree"}, "in_rev-vdW-DF2": {"move_off_the_site_Å": 0.01, "height_over_the_clean_face's_outermost_atoms_Å": -3.84, "nearest_neighbours_Å": {"Si": [2.55, 2.55, 2.55, 2.6, 2.6, 2.6], "Ti": [2.58, 2.7]}, "bader_charge_e": -1.51, "largest_move_of_a_film_atom_Å": 0.09, "it_and_its_neighbours_Å": "Ir 0.00 0.00 -3.84; Si -1.47 -1.72 -2.67; Si 2.22 -0.41 -2.67; Si -0.75 2.13 -2.67; Ti 0.00 0.00 -6.42; Si 1.46 -1.75 -5.10; Si -2.25 -0.39 -5.10; Si 0.78 2.14 -5.10; Ti 0.00 0.00 -1.14"}}, {"site_under_the_outermost_atoms_Å": 5.1, "sublattice": "A", "the_guest_lies": "in the site", "formation_energy_eV": {"rev-vdW-DF2": 0.4, "RPBE": 0.39, "BEEF-vdW": 0.36, "r²SCAN+rVV10": 0.46, "range": "0.10 eV, 25% of their mean size", "signs": "agree"}, "in_rev-vdW-DF2": {"move_off_the_site_Å": 0.19, "height_over_the_clean_face's_outermost_atoms_Å": -5.1, "nearest_neighbours_Å": {"Si": [2.5, 2.54, 2.55, 2.6, 2.69], "Ti": [3.03, 3.04]}, "bader_charge_e": -1.42, "largest_move_of_a_film_atom_Å": 0.14, "it_and_its_neighbours_Å": "Ir 0.00 0.00 -5.10; Si 2.50 0.00 -5.16; Si -0.55 -2.48 -5.16; Si -0.55 2.49 -5.16; Si 0.95 0.00 -2.69; Si 0.92 0.00 -7.63; Ti 1.72 -2.18 -3.89; Ti 1.72 2.19 -3.89"}}], "run_times": ["rev-vdW-DF2 single points on a crystal at several volumes in VASP, 3 runs (1 to 16 atoms): 359 to 1,258 s each on 16 vCPUs (AMD EPYC, Intel Xeon).", "RPBE single points on a crystal at several volumes in VASP, 3 runs (1 to 16 atoms): 35 to 595 s each on 16 vCPUs (AMD EPYC).", "BEEF-vdW single points on a crystal at several volumes in VASP, 3 runs (1 to 16 atoms): 226 to 1,285 s each on 16 vCPUs (AMD EPYC, Intel Xeon).", "r²SCAN+rVV10 single points on a crystal at several volumes in VASP, 3 runs (1 to 16 atoms): 80 to 1,272 s each on 16 vCPUs (AMD EPYC, Intel Xeon).", "a search with the learned potential PET-MAD, 5 runs (46 atoms): 36 to 61 s each on 16 vCPUs (AMD EPYC).", "rev-vdW-DF2 relaxation of a slab in VASP, with the learned potential PET-MAD choosing the steps, 6 runs (46 atoms): 613 to 1,547 s each on 16 vCPUs (AMD EPYC, Intel Xeon).", "rev-vdW-DF2 single point on a slab in VASP, with Bader's charges by critic2, 5 runs (46 atoms): 574 to 1,152 s each on 16 vCPUs (AMD EPYC, Intel Xeon).", "RPBE, BEEF-vdW and r²SCAN+rVV10 single points on a slab in VASP, 5 runs (46 atoms): 2,437 to 3,940 s each on 16 vCPUs (AMD EPYC, Intel Xeon).", "rev-vdW-DF2 test for spin in VASP, 5 runs (46 atoms): 1,675 to 7,727 s each on 16 vCPUs (AMD EPYC, Intel Xeon)."]}